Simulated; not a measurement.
{"formula": "Co2VS3", "space_group": "P2_1/m", "property": "electric field gradients and quadrupole couplings", "method": {"name": "r²SCAN+rVV10", "program": "dft", "known_error": "In our tests on 74 crystals, none a known magnet or with a U, 83 quadrupole couplings lay typically 10% from the measured ones, but small ones can be far off, and in four salts with nearly degenerate d orbitals Fe's Mössbauer splittings were mostly 1.6 to 3 times too large."}, "notes": ["The gradients are for atoms at rest. Vzz is the tensor's principal value of largest size. A coupling is the size of eQVzz/h, for the isotope's tabulated quadrupole moment Q (Stone, IAEA, INDC(NDS)-0833, 2021). A site's number counts its element's sites in the structure's order.", "The gradients are those of the magnetic state, whose order, uneven filling of the orbitals or slight distortion can give a site a gradient or an asymmetry that the structure's symmetry forbids. Where it makes a site's atoms differ, the largest is given. An NQR line leaves out the hyperfine field of that order, which would split it.", "The remaining notes are on the crystal's structure and ground state.", "r²SCAN's large moments can open a gap in a chalcogenide or pnictide of Fe, Co or Ni that is really a metal, as FeSe is, though a real gap may also be over twice as wide.", "r²SCAN+rVV10 can choose the wrong magnetic order, or give one to a crystal that really has none.", "r²SCAN puts the magnetic metals Cr, Fe and Co too low in energy beside many of their compounds, so this crystal's energy above the hull may be too high."], "caution": "Some of these results are doubtful; see the notes after them.", "structure": {"cell": {"a": 6.545, "b": 3.435, "c": 9.134, "beta": 98.65}, "sites": [["Co", "2e", 0.0592, 0.25, 0.426], ["Co", "2e", 0.6285, 0.25, 0.0797], ["V", "2e", 0.2189, 0.25, 0.705], ["S", "2e", 0.5462, 0.25, 0.8327], ["S", "2e", 0.7261, 0.25, 0.4829], ["S", "2e", 0.9571, 0.25, 0.1797]], "relaxed_in": "r²SCAN+rVV10", "starting_structure": "a guess, made by putting other elements into a known structure and scaling its cell"}, "values": {"sites": {"Co1": {"Vzz_1e21_V_per_m2": -1.98, "asymmetry": 0.3, "isotope": "59Co", "quadrupole_coupling_size_MHz": 20.1, "highest_NQR_line_MHz": 4.27}, "Co2": {"Vzz_1e21_V_per_m2": -4.34, "asymmetry": 0.33, "isotope": "59Co", "quadrupole_coupling_size_MHz": 44.1, "highest_NQR_line_MHz": 9.35}, "V": {"Vzz_1e21_V_per_m2": -0.69, "asymmetry": 0.26, "Vzz_axis": "at 26° to its shortest bond (to S)", "isotope": "51V", "quadrupole_coupling_size_MHz": 0.863, "highest_NQR_line_MHz": 0.184}, "S1": {"Vzz_1e21_V_per_m2": -3.67, "asymmetry": 0.2, "isotope": "33S", "quadrupole_coupling_size_MHz": 6.15, "highest_NQR_line_MHz": 3.09}, "S2": {"Vzz_1e21_V_per_m2": -4.29, "asymmetry": 0.98, "isotope": "33S", "quadrupole_coupling_size_MHz": 7.19, "highest_NQR_line_MHz": 4.13}, "S3": {"Vzz_1e21_V_per_m2": -5.08, "asymmetry": 0.82, "isotope": "33S", "quadrupole_coupling_size_MHz": 8.53, "highest_NQR_line_MHz": 4.72}}}, "ground_state": {"method": "r²SCAN+rVV10", "program": "dft", "energy_above_hull_meV_per_atom": 139, "magnetic_order": "antiferromagnetic"}, "notes_on_the_results": {"notes": ["By Löwdin's projections, V's d orbitals hold 3.87 electrons, and dxy + dx²−y² − (dxz + dyz)/2 − dz² is −0.01, with z along the axis of Vzz. These counts move charge from anions to cations, so they compare only between sites with like neighbours, and to about 0.03 electron. A positive imbalance makes Vzz more positive, but uneven p orbitals, which aren't counted, often outweigh it.", "Where the asymmetry is near 1, Vzz's sign and axis say little.", "The remaining notes are on the crystal's structure and ground state.", "Against the structure on which the magnetic orders were first compared, the lowest one's relaxation strains the crystal by up to 1.5% and shifts atoms by up to 0.08 Å."]}, "run_times": {"this_property": ["r²SCAN+rVV10 single point with electric field gradients (24 atoms, 96 k-points, spin-polarised): 55 s on 16 vCPUs (AMD EPYC).", "r²SCAN+rVV10 single point (24 atoms, 96 k-points, spin-polarised): 69 s on 16 vCPUs (AMD EPYC).", "Together these used 33 vCPU-minutes."]}}